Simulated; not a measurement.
{"formula": "Cd2ZnTe3", "space_group": "Cc", "property": "point defect", "of": {"defect": "N on Te's site", "site": ["Te", "4a", 0.1166, 0.4253, 0.3602]}, "method": {"name": "HSE06 supercell at one k-point, with the atoms held where r²SCAN+rVV10 left them after a search in PBEsol, and corrected for its size", "program": "VASP 6.6.1, with our DFT code for the band gap and the permittivities, and pydefect 0.10.1 for the correction", "known_error": "Only two deep acceptors' levels were checked, which were 0.06 and 0.13 eV deeper than measured."}, "notes": ["Only the nearest neighbours are listed, so longer bonds may be left out.", "A shallow level's depth isn't the hybrid's own, since the model takes its mass and permittivity from the study in r²SCAN.", "The remaining notes are on the crystal's structure and ground state.", "The gap in r²SCAN+rVV10 is typically 20 to 30% too narrow, by our tests.", "With spin–orbit coupling a gap in r²SCAN+rVV10 is usually too narrow, so it needn't be nearer the real one than the gap without."], "structure": {"cell": {"a": 7.791, "b": 13.542, "c": 7.771, "beta": 109.16}, "sites": [["Cd", "4a", 0, 0.0845, 0], ["Cd", "4a", 0.0022, 0.2542, 0.4994], ["Zn", "4a", 0.0006, 0.4203, 0.9987], ["Te", "4a", 0.1166, 0.4253, 0.3602], ["Te", "4a", 0.1208, 0.2601, 0.8823], ["Te", "4a", 0.1423, 0.0843, 0.3832]], "relaxed_in": "r²SCAN+rVV10", "starting_structure": "a calculated one from the Alexandria database"}, "values": {"host_band_gap_eV": 1.76, "stable_charges": [0, -1], "transition_levels": [{"charges": "0/-1", "above_valence_band_eV": 0.05, "below_conduction_band_eV": 1.71, "kind": "shallow acceptor"}]}, "ground_state": {"method": "r²SCAN+rVV10", "program": "our DFT code", "energy_above_hull_meV_per_atom": 4, "magnetic_order": "none"}, "notes_on_the_results": {"notes": ["Charges from +1 to −1 were calculated, in a supercell of 48 atoms whose images lie 11.9 Å apart. There, at one mean-value k-point, away from Γ, VASP relaxed twelve defect structures with PBEsol, and then, with r²SCAN+rVV10, the best at each charge that the defect held. A relaxation stops, often at its first step in the second functional, once it is predicted to gain under 4 meV more in the first or 8 meV in the second, and that gain is counted. One that runs out of steps may have up to 50 meV left. The size correction (after Kumagai and Oba) uses a static permittivity of 10.5 to 10.6 by axis. Of three sites it is on the one that is lowest at a charge of −1, by 0.04 and 0.06 eV in PBEsol. Its other charges were started only there, and on another site its levels may differ.", "VASP then ran HSE06 on three of the defect's structures and on the perfect cell, with the atoms held. Those are the states that were stable in r²SCAN or might become so, and the hybrid hasn't tested any other charge. The valence-band top is the perfect cell's highest level, moved by r²SCAN's step from its k-point to the true top, and the gap of 1.8 eV is HSE06's by our DFT code. These values leave out spin–orbit coupling, which narrows the ground state's gap by 0.26 eV.", "As the Fermi level rises through the gap, the defect's charge goes from 0 to −1. (0/−1) is shallow: no deeper state of its hole was found, and a hydrogen-like model with a calculated band mass of 0.44 free-electron masses binds it by roughly 0.054 eV. No positive state was found to be stable in the gap.", "Counting from the valence-band top, the study from r²SCAN+rVV10's energies, in the same gap, has (0/−1) shallow, about 0.054 eV from the valence-band top by a hydrogen-like model.", "At a charge of −1, it has 2 Zn at 1.96 Å and 2 Cd at 2.23 Å, where Te had 2 Zn at 2.65 Å and 2 Cd at 2.82 Å.", "These further numbers aren't settled. Another state at a charge of 0 isn't counted, since some of the charge is in a band. If it is counted, then by HSE06's own states, at 0 and −1, (0/−1) lies 0.15 eV above the valence-band top. The energy of so spread a hole depends on the cell. At its one k-point, the perfect crystal's highest filled level lies 0.08 eV below the valence-band top, and the hole gains up to 0.08 eV by exchange with itself."]}, "run_times": {"this_property": ["Our DFT code, r²SCAN single point, 2 runs (12 atoms): 16 s (3×3×3 k-mesh) and 49 s (108 k-points) on 4 vCPUs (AMD EPYC).", "Our DFT code, r²SCAN single point with band energies (12 atoms, 3×3×3 k-mesh, bands at 80 k-points): 20 s on 16 vCPUs (AMD EPYC).", "Our DFT code, r²SCAN single point with band energies, 2 runs (12 atoms): 19 s (3×3×3 k-mesh, bands at 5 k-points) and 30 s (60 k-points, bands at 4 k-points) on 4 vCPUs.", "Our DFT code, HSE06 single point (12 atoms, 36 k-points): 2.8 min on 16 vCPUs (AMD EPYC).", "Our DFT code, r²SCAN DFPT Γ-point phonons, permittivity and Born charges with their ground state (12 atoms, 4×4×4 k-mesh, 6×6×6 k-mesh for the density and further k-points of its own for the field's response): 3.5 min on 16 vCPUs (AMD EPYC).", "pydefect, finite-size charge corrections, 12 runs: 1 to 4 s each on 4 vCPUs (AMD EPYC), summing to 34 s.", "Its runs, timed or not, include those on the perfect crystal, and the semilocal search for the defect's structures."]}}